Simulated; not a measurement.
{"step": "CH3C(CH2)CH2* → CH3C(CH)CH2* + H*", "face": "TiN(100)", "about": "Part of a network of reactions for the thermal atomic layer deposition of TiN on itself. The slab was cut from the crystal at rev-vdW-DF2's lattice (a = 4.230 Å), and is 6.4 Å thick, with its lowest 50% of atoms held and N and Ti outermost. In rev-vdW-DF2 it had the lowest surface energy of 6 endings with the film's own formula, of 6 low-index faces that aren't polar, each in its smallest cell. In rev-vdW-DF2's tests of this slab with Cl, CO and an adatom, a finer k-mesh than the energies' moved an energy of adsorption by up to 0.03 eV (1.4%), a wider cell (where the site was the same) by 0.010 eV (0.5%), and more held layers by 0.12 eV (6.2%), where the percentages are of those energies' mean size. Its low work function can bring the program's warning of density in the vacuum, but 7.5 Å more vacuum moved the energies of NH₃, NH₂ and Br by under 0.001 eV (0.1% of their binding). Vibrations are taken on a rigid slab, so by the reduced mass the stretch of a bond to one of its N, other than H's, can be a quarter or more too low.", "method": "Plane-wave PAW DFT in our DFT code. rev-vdW-DF2 made the structures and vibrations, from starts that learned potentials proposed, and r²SCAN+rVV10, optB88-vdW and RPBE are single points on those structures. optB88-vdW is close kin to rev-vdW-DF2, so their agreement shows little, and RPBE has no dispersion, so it binds large fragments too weakly. A star marks what is adsorbed. Each fragment is alone in its cell on a clean face, where a film that grows is crowded and rough. Energies are electronic, with no zero-point energy unless they say so. The slab is Ti48N48, with its lowest 48 atoms held, in a cell of 1.07 nm² by 25 Å, with a dipole correction. Its k-mesh is 2×2 shifted for structures and 3×3 for energies, which are extrapolated from a Gaussian smearing of 0.2 eV. Each energy had a search for lower electronic states. rev-vdW-DF2's also tested for a magnet, and the other methods have spin only where it found one. Wavenumbers are with the slab held still, so by the reduced mass the stretch of a bond to one of its atoms is too low, by up to about half where that atom is much the lighter. Reactants and products are each at their lowest found, and apart, from runs that aren't among those timed here. Atoms count as bonded within 1.22 times the sum of their covalent radii plus 0.1 Å, and hollows of different stacking aren't told apart.", "search": "The learned potential PET-MAD began 18 scans and 40 guesses with the bonds half made, and refined the lowest, which it also tried at 24 other places. Another learned potential climbed from 32 copies of the lowest tops. DFT tried 2 of the lowest paths, and a lower one may exist. Moves between sites and conformers are taken to be faster than the step. One calculator jumped between all these structures, which is the likely cause of any warning on its trajectory's energy.", "known_errors": ["Against 15 barriers of small molecules on Ru, Rh, Ir and NiAl, derived from measurements (three are those of functionals that match molecular beams, one of them RPBE), the mean absolute error was 0.41 eV (46% of the mean size) in rev-vdW-DF2, 0.50 (55%) in r²SCAN+rVV10, 0.35 (39%) in optB88-vdW and 0.16 (18%) in RPBE. On average rev-vdW-DF2 put the 7 from the gas 0.56 eV (77%) too low, the 5 splittings on the surface 0.29 eV (31%) too low and the 3 recombinations 0.28 eV (22%) too high. In rev-vdW-DF2, 29 differences between them of over 0.2 eV (0.87 on average) were 58% off, and 86% had the right sign. So rev-vdW-DF2 missed our pass mark (0.2 eV and 25%, with differences under 50% off and 85% right in sign). RPBE met it. Trends between faces are barely tested. No measured case had a halogen, a precursor or a large ligand, or was on Mo or a silicide.", "A random 162 steps were searched again on PET-MAD alone, about three times as hard and from another seed. In rev-vdW-DF2 its top was over 0.1 eV lower (about 14% of a typical barrier) in 24, and that much higher in 11. Only 10 of the lower ones were converged saddles that lead to the products, and those were at most 0.5 eV lower.", "As a test of the program alone, VASP made r²SCAN+rVV10 single points on the same structures for 1099 steps of smaller fragments without spin. Its barriers differed from our DFT code's by a mean 0.004 eV (0.6% of their mean size), and by at most 0.03."], "outcome": "The top is a saddle that was converged on DFT's forces, with a negative curvature along its mode. DFT relaxations from its two sides gave the structures before and after it. Those could stop at 0.05 eV/Å, so either may be a shelf and no true minimum.", "top_above_the_reactants_eV": {"rev-vdW-DF2": 1.99, "r²SCAN+rVV10": 2.02, "optB88-vdW": 2.07, "RPBE": 1.85, "range": "0.22 eV, 11% of their mean size (0.08 eV without RPBE)"}, "reaction_energy_eV": {"rev-vdW-DF2": 1.79, "r²SCAN+rVV10": 1.64, "optB88-vdW": 1.69, "RPBE": 1.52, "range": "0.27 eV, 16% of their mean size (0.15 eV without RPBE)", "signs": "agree"}, "rates": {"about": "By transition-state theory, at kT/h over the highest in free energy of the top and the two sides, with no tunnelling, diffusion or count of equivalent paths. Where two fragments meet, a constant is per site, and is to be multiplied by both coverages. The adsorbate's atoms vibrate harmonically on a rigid slab, with imaginary modes and those under 50 cm⁻¹ raised to that, which understates the entropy of what is loosely bound.", "°C": [200, 300, 400], "forward": {"rev-vdW-DF2_zero_point_change_to_the_top_eV": -0.17, "rev-vdW-DF2_prefactor_over_the_top_at_300_°C_per_s": "8.1e+12", "log10_rate_constant_per_s": {"rev-vdW-DF2": [-6.6, -3.1, -0.7], "r²SCAN+rVV10": [-6.9, -3.4, -1.0], "optB88-vdW": [-7.4, -3.9, -1.3], "RPBE": [-5.1, -1.9, 0.3], "range": [2.3, 2.0, 1.6], "range_without_RPBE": [0.8, 0.8, 0.6]}}, "backward": {"rev-vdW-DF2_zero_point_change_to_the_top_eV": 0.02, "rev-vdW-DF2_prefactor_over_the_top_at_300_°C_per_s": "2.8e+12", "log10_rate_constant_per_s": {"rev-vdW-DF2": [10.1, 10.5, 10.8], "r²SCAN+rVV10": [8.1, 8.8, 9.3], "optB88-vdW": [8.2, 8.9, 9.4], "RPBE": [8.6, 9.3, 9.8], "range": [2.0, 1.7, 1.5], "range_without_RPBE": [2.0, 1.7, 1.5]}}}, "in_rev-vdW-DF2": {"apart": {"CH3C(CH2)CH2*": "C to 1 Ti (×2)", "CH3C(CH)CH2*": "C to 1 Ti (×2)", "H*": "H to 1 Ti"}, "along_the_path": {"before": {"eV_against_the_top_on_the_structures_mesh": -2.0, "parting_C1–H3_Å": 1.09, "bonded": "C to 1 Ti (×2)"}, "top": {"eV_against_the_top_on_the_structures_mesh": 0.0, "parting_C1–H3_Å": 1.51, "bonded": "C to 1 Ti (×2); H to 1 N and 1 Ti"}, "after": {"eV_against_the_top_on_the_structures_mesh": -0.05, "parting_C1–H3_Å": 1.89, "bonded": "C to 1 Ti (×2); H to 1 N"}}, "at_the_top": {"bonds_to_the_slab_Å": {"C1–Ti(s)": [2.23], "H3–N(s)": [1.21], "H3–Ti(s)": [2.0], "C5–Ti(s)": [2.25]}, "own_bonds_Å": {"C1–C4": 1.37, "C4–C5": 1.48, "C4–C8": 1.51}, "bader_charge_e": -0.59, "bader_charges_e": {"C1": -0.49, "C4": -0.02, "C5": -0.34, "C8": 0.02}, "work_function_eV": {"clean": 3.17, "with_it": 3.57}, "d_band_centre_of_the_bonded_atoms_when_clean_eV": 0.79, "largest_move_of_a_slab_atom_Å": 0.21, "wavenumbers_cm-1": "761i 38 122 138 174 221 283 357 391 497 535 613 762 850 881 963 1004 1017 1068 1117 1240 1334 1340 1370 1418 1423 1492 2890 2918 2949 2953 2966 3011", "structure_Å": "C1 0.00 0.00 2.15; H2 0.95 -0.14 2.68; H3 -0.16 1.03 1.05; C4 -1.02 0.58 2.86; C5 -2.35 0.84 2.27; H6 -2.93 1.57 2.85; H7 -2.93 -0.10 2.25; C8 -0.81 1.05 4.29; H9 -1.51 0.55 4.97; H10 -1.03 2.13 4.36; H11 0.21 0.88 4.64; Ti(s) 0.03 -0.68 0.03; N(s) -0.38 1.54 -0.02; Ti(s) -2.53 1.08 0.04"}}, "run_times": ["a search for a fragment's poses with the learned potential PET-MAD (107 atoms): 670 s on 16 vCPUs (Intel Xeon).", "a search for a step's saddles with the learned potential PET-MAD (107 atoms): 1,618 s on 16 vCPUs (Intel Xeon).", "rev-vdW-DF2 search for a saddle and its ends in our DFT code, with the learned potential PET-MAD choosing the steps (107 atoms): 2,851 s on 16 vCPUs (Intel Xeon).", "rev-vdW-DF2 relaxation of a slab in our DFT code (96 atoms): 72 s on 16 vCPUs (Intel Xeon).", "rev-vdW-DF2 single point on a slab in our DFT code, with a search for lower electronic states, 3 runs (96 to 107 atoms): 53 to 475 s each on 16 vCPUs (AMD EPYC, Intel Xeon).", "r²SCAN+rVV10 single point on a slab in our DFT code, with a search for lower electronic states, 2 runs (96 to 107 atoms): 141 to 254 s each on 16 vCPUs (AMD EPYC).", "optB88-vdW single point on a slab in our DFT code, with a search for lower electronic states, 2 runs (96 to 107 atoms): 53 to 75 s each on 16 vCPUs (AMD EPYC, Intel Xeon).", "RPBE single point on a slab in our DFT code, with a search for lower electronic states, 2 runs (96 to 107 atoms): 79 to 125 s each on 16 vCPUs (Intel Xeon).", "searches for saddles and their ends with a learned potential, and not DFT (107 atoms): 26 s on one shared H100.", "rev-vdW-DF2 force constants of an adsorbate by finite differences in our DFT code, 2 runs (107 atoms): 848 to 989 s each on 16 vCPUs (Intel Xeon)."]}